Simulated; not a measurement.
{"formula": "La5Ir2O12", "space_group": "C2/m", "property": "electric field gradients and quadrupole couplings", "method": {"name": "r²SCAN", "program": "dft", "known_error": "These runs use the DFT code's usual PAW data, as the ground state did."}, "notes": ["The gradients are for atoms at rest. Vzz is the tensor's principal value of largest size. A coupling is the size of eQVzz/h, for the isotope's tabulated quadrupole moment Q (Stone, IAEA, INDC(NDS)-0833, 2021). A site's number counts its element's sites in the structure's order.", "Spin–orbit coupling is left out, which can move the gradients at and beside Ir. In our tests it moved some heavy elements' by next to nothing, and Bi's in Bi₂Se₃ by over half.", "The gradients are those of the magnetic state, whose order, uneven filling of the orbitals or slight distortion can give a site a gradient or an asymmetry that the structure's symmetry forbids. Where it makes a site's atoms differ, the largest is given. An NQR line leaves out the hyperfine field of that order, which would split it.", "The gradient at Ir depends on how its open d shell is filled, which spin–orbit coupling, left out here, can change. In our tests on four salts of Fe with nearly degenerate d orbitals, the splittings were mostly 1.6 to 3 times too large.", "The remaining notes are on the crystal's structure and ground state.", "The magnetic orders were compared without spin–orbit coupling, which is strong on Ir, and can change which is lowest.", "r²SCAN can choose the wrong magnetic order, or give one to a crystal that really has none."], "caution": "Some of these results are doubtful; see the notes after them.", "values": {"sites": {"La1": {"Vzz_1e21_V_per_m2": -19.7, "asymmetry": 0.43, "isotope": "139La", "quadrupole_coupling_size_MHz": 98.2, "highest_NQR_line_MHz": 20.6}, "La2": {"Vzz_1e21_V_per_m2": 5.45, "asymmetry": 0.76, "isotope": "139La", "quadrupole_coupling_size_MHz": 27.1, "highest_NQR_line_MHz": 5.46}, "La3": {"Vzz_1e21_V_per_m2": 3.22, "asymmetry": 0.81, "isotope": "139La", "quadrupole_coupling_size_MHz": 16.0, "highest_NQR_line_MHz": 3.2}, "Ir": {"Vzz_1e21_V_per_m2": -13.2, "asymmetry": 0.24, "Vzz_axis": "along c", "isotope": "191Ir", "quadrupole_coupling_size_MHz": 261, "highest_NQR_line_MHz": 132}, "O1": {"Vzz_1e21_V_per_m2": 6.73, "asymmetry": 0.95, "isotope": "17O", "quadrupole_coupling_size_MHz": 4.17, "highest_NQR_line_MHz": 1.11}, "O2": {"Vzz_1e21_V_per_m2": 6.45, "asymmetry": 0.75, "isotope": "17O", "quadrupole_coupling_size_MHz": 3.99, "highest_NQR_line_MHz": 1.1}, "O3": {"Vzz_1e21_V_per_m2": 0.48, "asymmetry": 0.94, "isotope": "17O", "quadrupole_coupling_size_MHz": 0.298, "highest_NQR_line_MHz": 0.08}, "O4": {"Vzz_1e21_V_per_m2": 7.2, "asymmetry": 0.21, "isotope": "17O", "quadrupole_coupling_size_MHz": 4.46, "highest_NQR_line_MHz": 1.33}}}, "structure": {"cell": {"a": 12.89, "b": 6.2, "c": 7.67, "beta": 107.08}, "sites": [["La", "2a", 0, 0, 0], ["La", "4i", 0.3055, 0, 0.6646], ["La", "4i", 0.3069, 0, 0.1424], ["Ir", "4h", 0, 0.2464, 0.5], ["O", "4i", -0.0002, 0, 0.3353], ["O", "4i", 0.4989, 0, 0.6676], ["O", "8j", 0.1537, 0.2476, 0.0776], ["O", "8j", 0.159, 0.2627, 0.5792]], "relaxed_in": "r²SCAN", "starting_structure": "a calculated one from the Alexandria database"}, "ground_state": {"method": "r²SCAN", "program": "dft", "energy_above_hull_meV_per_atom": 0, "magnetic_order": "antiferromagnetic"}, "notes_on_the_results": {"notes": ["By Löwdin's projections in the DFT code, Ir's d orbitals hold 6.91 electrons, and dxy + dx²−y² − (dxz + dyz)/2 − dz² is −0.48, with z along the axis of Vzz. These counts move charge from anions to cations, so they compare only between sites with like neighbours, and to about 0.03 electron. A positive imbalance makes Vzz more positive, but uneven p orbitals, which aren't counted, often outweigh it.", "The gradient at Ir is less sure than the known error says.", "Where the asymmetry is near 1, Vzz's sign and axis say little.", "The remaining notes are on the crystal's structure and ground state.", "Without a U, the gap in r²SCAN of a compound with moments on an open d shell can be several times too narrow.", "We don't give the band gap with spin–orbit coupling, which is in doubt."]}, "run_times": {"this_property": ["r²SCAN single point with electric field gradients (38 atoms, 80 k-points, spin-polarised): 2.0 min on 16 vCPUs (Intel Xeon).", "r²SCAN single point (38 atoms, 80 k-points, spin-polarised): 1.8 min on 16 vCPUs (AMD EPYC).", "Together these used 60 vCPU-minutes."]}}